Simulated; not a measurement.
{"reaction": "ReCp(vtms)(CO)2 → ReCp(vtms)(CO) + CO", "what": "Loss of CO from dicarbonyl(cyclopentadienyl)(vinyltrimethylsilane)rhenium as a neutral molecule, in the gas", "ligands": {"Cp": "cyclopentadienyl", "vtms": "vinyltrimethylsilane", "CO": "carbonyl"}, "about": "Each species is calculated as one uncharged molecule in vacuum, in its lowest form found, whatever its form in a real solid, liquid or vapour. Molecules are chosen to fill series, and some have never been made.", "series": ["Loss of CO from ReCp(CO)2Z (Z neutral) as a neutral molecule, in the gas"], "method": {"program": "The DFT code, in Gaussian basis sets, with all electrons and scalar relativity (X2C).", "structures": "Shapes, conformers and spins were searched with the learned potential OrbMol-v2. The lowest few of each spin were then relaxed in PBE0-D3(BJ), which also gave the harmonic vibrations. That used x2c-TZVPPall on C and H, and the energies' basis on other atoms.", "energies": "Single points on those structures, each with a search for lower electronic states, in x2c-TZVPPall (quadruple zeta from K on) with added diffuse functions, and with no counterpoise correction. Open shells are unrestricted, and so is a singlet where that lowers it. Each species has the spin that is lowest in ωB97M-V, which is the main method. ωB97M(2) is a double hybrid. Its second-order term can fail badly for a partly filled d shell, above all in the first row.", "CCSD(T)": "On restricted Hartree–Fock orbitals, in x2c-TZVPPall, plus MP2's change on going to x2c-QZVPPall with added diffuse functions. Hf to Hg instead have cc-pwCVTZ-PP and cc-pwCVQZ-PP, with core potentials. The valence is correlated, with any shells just under it, and the rest is frozen. It isn't extrapolated to a complete basis.", "thermal_terms": "An ideal gas at 1 bar, of rigid rotors with PBE0-D3(BJ)'s unscaled harmonic vibrations. The entropy of modes under about 100 cm⁻¹ is damped by Grimme's formula. Only one conformer counts, so entropies and free energies of floppy molecules are rough. All the methods share these terms, and the spin–orbit shift.", "charges_and_bond_orders": "Intrinsic charges and spin populations come from the DFT code's own form of intrinsic atomic orbitals, and bond orders are Wiberg–Mayer indices in similar orbitals.", "spin_orbit_coupling": "Its shift is that of self-consistent two-component PBE0, in a triple-zeta basis with spin–orbit core potentials on heavy atoms. A light degenerate radical has its first-order lowering instead, and a free F, Cl or Br atom has its hydride's shift plus that lowering (an atom's from the DFT code's built-in PBE atom)."}, "check_against_measurements": "This reaction counts as unchecked, as the check had too few cases like it. On 25 measured binding enthalpies of neutral ligands (mostly CO on transition metals, and amines and ethers on group 13), ωB97M-V is off by a mean of 13 kJ/mol (12%), and misses the marks that were set beforehand.", "check_of_the_search": "Of 139 random reactions that were searched again, with 2.5 times the effort and other random starts, 0 of 263 species and 2 of 32 saddles came out over 4 kJ/mol lower. The largest fall in a barrier was 41 kJ/mol (13%). The reaction enthalpies moved by a mean of 0.1 kJ/mol (0.04%). That leaves out 1 whose repeat hadn't ended.", "products_less_reactants": {"enthalpy_at_298_K_kJ_per_mol": {"ωB97M-V": 204.3, "PBE0-D3(BJ)": 232.6, "r²SCAN-D4": 241.9, "ωB97M(2)": 209.6, "CCSD(T)": 206.2}, "agreement": "The 5 values agree on its sign. They span 38 kJ/mol, or 18% of ωB97M-V's.", "its_parts_kJ_per_mol": {"ωB97M-V electronic energy": 217.6, "spin–orbit shift": -1.8, "PBE0-D3(BJ) zero-point energy": -12.7, "heating to 298 K": 1.2}, "PBE0-D3(BJ)_entropy_at_298_K_J_per_mol_K": 140, "ωB97M-V_Gibbs_energy_at_1_bar_kJ_per_mol": {"298 K": 163, "500 K": 133, "700 K": 103}, "D3(BJ)_dispersion's_part_of_PBE0's_value_kJ_per_mol": 9.0}, "the_broken_bond_in_PBE0-D3(BJ)": {"ligand": "CO", "distances_Å": {"Re–C": 1.898}, "bond_order": 1.15, "relaxed_force_constant_N_per_m": 402, "ligand's_intrinsic_charge_e": -0.11, "ligand's_Bader_charge_e": -0.32, "electronic_energy_to_part_the_unrelaxed_fragments_kJ_per_mol": 336, "their_relaxation_afterwards_kJ_per_mol": {"the rest": -85, "the ligand": -4}}, "ceilings_on_the_rate": {"method": "A rough ceiling, as no path was searched: the equilibrium constant, times the rate at which the two products would rejoin if every collision of hard spheres 5 Å across did so, and at most kT/h. A barrier to rejoining, a change of spin or the need to line up makes the real rate lower, perhaps by powers of ten. It's the forward rate alone, in the high-pressure limit, so a small molecule at a reactor's pressure can be far slower, and a surface far faster. The rates aren't checked against measurements, and an error of 10 kJ/mol changes one 8-fold at 300 °C. The methods share their entropies, whose error can be tenfold too, and isn't in the spread.", "200 °C": {"log10_of_the_rate_per_s": {"ωB97M-V": -5.2, "PBE0-D3(BJ)": -8.3, "r²SCAN-D4": -9.4, "ωB97M(2)": -5.8, "CCSD(T)": -5.4}, "spread_across_methods_in_powers_of_ten": 4.1, "in_ωB97M-V": {"set_by": "the products' parting", "ΔH_kJ_per_mol": 203, "log10_of_the_prefactor_of_exp(−ΔH/RT)_per_s": 17.2}}, "300 °C": {"log10_of_the_rate_per_s": {"ωB97M-V": -1.3, "PBE0-D3(BJ)": -3.8, "r²SCAN-D4": -4.7, "ωB97M(2)": -1.7, "CCSD(T)": -1.4}, "spread_across_methods_in_powers_of_ten": 3.4, "in_ωB97M-V": {"set_by": "the products' parting", "ΔH_kJ_per_mol": 203, "log10_of_the_prefactor_of_exp(−ΔH/RT)_per_s": 17.2}}, "400 °C": {"log10_of_the_rate_per_s": {"ωB97M-V": 1.5, "PBE0-D3(BJ)": -0.7, "r²SCAN-D4": -1.4, "ωB97M(2)": 1.1, "CCSD(T)": 1.4}, "spread_across_methods_in_powers_of_ten": 2.9, "in_ωB97M-V": {"set_by": "the products' parting", "ΔH_kJ_per_mol": 202, "log10_of_the_prefactor_of_exp(−ΔH/RT)_per_s": 17.2}}}, "species": [{"species": "ReCp(vtms)(CO)2", "name": "dicarbonyl(cyclopentadienyl)(vinyltrimethylsilane)rhenium", "formula": "C12H17O2ReSi", "spin": "singlet", "spins_tried": ["singlet", "triplet", "quintet"], "starts_relaxed": {"by the learned potential": 46, "by DFT, until clearly higher": 9}, "in_PBE0-D3(BJ)": {"bonds_to_the_centre": [{"ligand": "Cp", "count": 1, "binds": "by 5 of its 5 possible donor atoms", "distances_Å": {"Re–C": [2.265, 2.282, 2.287, 2.319, 2.338]}, "sum_of_those_bonds'_orders": 1.29, "ligand's_intrinsic_charge_e": -0.25}, {"ligand": "vtms", "count": 1, "binds": "by 2 of its 2 possible donor atoms", "distances_Å": {"Re–C": [2.206, 2.25]}, "sum_of_those_bonds'_orders": 1.04, "ligand's_intrinsic_charge_e": -0.19}, {"ligand": "CO", "count": 1, "distances_Å": {"Re–C": 1.884}, "bond_order": 1.22, "relaxed_force_constant_N_per_m": 423, "ligand's_intrinsic_charge_e": -0.12}, {"ligand": "CO", "count": 1, "distances_Å": {"Re–C": 1.898}, "bond_order": 1.15, "relaxed_force_constant_N_per_m": 402, "ligand's_intrinsic_charge_e": -0.11}], "angles_degrees": {"C–Re–C": [86], "C–Re–Cp": [124, 125], "C–Re–vtms": [92], "Cp–Re–vtms": [127]}, "centre's_charge_e": {"intrinsic": 0.67, "Bader": 1.22}, "dipole_moment_D": 3.97, "highest_filled_level_eV": -6.16, "orbital_gap_eV": 5.61, "zero_point_energy_kJ_per_mol": 679.0, "entropy_at_298_K_J_per_mol_K": 593, "strongest_harmonic_infrared_bands_[cm⁻¹,km/mol]": [[850, 114], [863, 112], [869, 89], [2017, 1077], [2077, 984]], "atoms_Å": "Re 0.000 0.000 0.000; C 0.032 0.385 2.232; C -1.195 0.906 1.720; C -1.960 -0.179 1.227; C -1.227 -1.376 1.437; C 0.004 -1.023 2.045; H 0.816 0.950 2.708; H -1.492 1.943 1.720; H -2.937 -0.107 0.777; H -1.551 -2.374 1.198; H 0.785 -1.712 2.328; C -1.208 0.212 -1.834; C -0.465 -0.991 -1.966; Si -1.207 -2.705 -1.998; C -2.982 -2.703 -1.382; C -0.147 -3.926 -1.050; C -1.238 -3.246 -3.796; H -0.966 1.070 -2.449; H -2.263 0.147 -1.585; H 0.393 -0.923 -2.634; H -3.098 -2.375 -0.349; H -3.597 -2.054 -2.009; H -3.395 -3.713 -1.455; H -0.526 -4.944 -1.167; H -0.097 -3.702 0.016; H 0.876 -3.905 -1.433; H -1.831 -2.557 -4.402; H -0.229 -3.274 -4.213; H -1.670 -4.244 -3.901; C 0.728 1.640 -0.575; O 1.160 2.667 -0.876; C 1.673 -0.746 -0.495; O 2.688 -1.217 -0.767"}}, {"species": "ReCp(vtms)(CO)", "name": "carbonyl(cyclopentadienyl)(vinyltrimethylsilane)rhenium", "formula": "C11H17OReSi", "spin": "singlet", "spins_tried": ["singlet", "triplet", "quintet"], "starts_relaxed": {"by the learned potential": 78, "by DFT, until clearly higher": 7}, "in_PBE0-D3(BJ)": {"bonds_to_the_centre": [{"ligand": "Cp", "count": 1, "binds": "by 5 of its 5 possible donor atoms", "distances_Å": {"Re–C": [2.19, 2.221, 2.243, 2.288, 2.309]}, "sum_of_those_bonds'_orders": 1.65, "ligand's_intrinsic_charge_e": -0.25}, {"ligand": "vtms", "count": 1, "binds": "by 2 of its 2 possible donor atoms", "distances_Å": {"Re–C": [2.203, 2.209]}, "sum_of_those_bonds'_orders": 1.1, "ligand's_intrinsic_charge_e": -0.21}, {"ligand": "CO", "count": 1, "distances_Å": {"Re–C": 1.878}, "bond_order": 1.33, "relaxed_force_constant_N_per_m": 421, "ligand's_intrinsic_charge_e": -0.2}], "angles_degrees": {"C–Re–Cp": [125], "C–Re–vtms": [94], "Cp–Re–vtms": [123]}, "centre's_charge_e": {"intrinsic": 0.65, "Bader": 1.09}, "dipole_moment_D": 3.36, "highest_filled_level_eV": -5.29, "orbital_gap_eV": 4.5, "zero_point_energy_kJ_per_mol": 653.0, "entropy_at_298_K_J_per_mol_K": 536, "strongest_harmonic_infrared_bands_[cm⁻¹,km/mol]": [[872, 226], [1566, 72], [1999, 1033], [2418, 74], [3125, 73]], "atoms_Å": "Re 0.000 0.000 0.000; C 1.005 -1.336 1.562; C 1.334 -0.002 1.884; C 0.113 0.702 2.104; C -0.965 -0.222 1.953; C -0.409 -1.500 1.617; H 1.715 -2.108 1.302; H 2.327 0.416 1.928; H 0.021 1.737 2.390; H -2.007 -0.003 2.117; H -0.950 -2.424 1.493; C -0.029 2.134 -0.572; C 1.208 1.563 -0.975; Si 1.385 0.573 -2.510; C 0.140 1.025 -3.827; C 1.091 -1.220 -1.954; C 3.119 0.645 -3.218; H -0.035 2.825 0.264; H -0.788 2.362 -1.311; H 2.089 1.804 -0.385; H -0.887 0.950 -3.466; H 0.242 0.362 -4.690; H 0.308 2.048 -4.171; H 0.615 -1.761 -2.776; H 0.336 -1.510 -1.134; H 2.017 -1.723 -1.680; H 3.865 0.403 -2.457; H 3.339 1.646 -3.597; H 3.239 -0.063 -4.042; C -1.626 -0.015 -0.940; O -2.662 -0.014 -1.459"}}, {"species": "CO", "name": "carbon monoxide", "formula": "CO", "smiles": "[C-]#[O+]", "spin": "singlet"}], "run_times": ["search over shapes, conformers and spins, with the learned potential OrbMol-v2, 3 runs (2 to 33 atoms): 11 to 891 s each on 4 vCPUs (AMD EPYC, Intel Xeon).", "PBE0-D3(BJ) relaxations and vibrations, in the DFT code, 2 runs (31 to 33 atoms): 1,958 to 2,253 s each on 16 vCPUs (AMD EPYC).", "single points in four functionals, with PBE0's charges and bond orders, in the DFT code, 2 runs (31 to 33 atoms): 324 to 490 s each on 16 vCPUs (AMD EPYC).", "PBE0-D3(BJ) relaxations and vibrations, in the DFT code (2 atoms): 6 s on 4 vCPUs (AMD EPYC).", "single points in four functionals, with PBE0's charges and bond orders, in the DFT code (2 atoms): 9 s on 4 vCPUs (AMD EPYC).", "PBE0 single points without and with spin–orbit coupling, in the DFT code, 2 runs (31 to 33 atoms): 54 to 94 s each on 16 vCPUs (Intel Xeon).", "CCSD(T) in a triple-zeta basis, and MP2 in a quadruple-zeta one, in the DFT code, 2 runs (31 to 33 atoms): 111 to 122 s each on one H200.", "PBE0 single points without and with spin–orbit coupling, in the DFT code (2 atoms): 3 s on 4 vCPUs (AMD EPYC).", "CCSD(T) in a triple-zeta basis, and MP2 in a quadruple-zeta one, in the DFT code (2 atoms): 3 s on 4 vCPUs (AMD EPYC).", "PBE0-D3(BJ) single points of the two unrelaxed fragments, in the DFT code (31 atoms): 88 s on 16 vCPUs (AMD EPYC)."]}